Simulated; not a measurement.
{"formula": "CdSnSbP", "space_group": "Cc", "property": "point defect", "of": {"defect": "Sn on Cd's site"}, "method": {"name": "r²SCAN+rVV10 supercell at one k-point, searched from several starting structures in PBEsol, corrected for its size, and set against HSE06's band edges", "program": "VASP 6.6.1, with our DFT code for the band edges and the permittivity, and pydefect 0.10.1 for the correction", "known_error": "This sort of defect wasn't checked systematically, but donors' levels deeper than 0.1 eV were 0.4 eV from measured ones on average, and anion vacancies' 0.6 eV; formation energies were 0.5 eV off for Schottky and Frenkel pairs, nearly all in halides, and a like calculation of neutral oxygen vacancies was 0.8 eV off."}, "notes": ["Only the nearest neighbours are listed, so longer bonds may be left out."], "caution": "Some of these results are doubtful; see the notes after them.", "values": {"host_band_gap_eV": 0.59, "stable_charges": [2, 1, 0], "further_charges_may_be_stable": true, "transition_levels": [{"charges": "+2/+1", "above_valence_band_eV": 0.56, "below_conduction_band_eV": 0.03}, {"charges": "+1/0", "above_valence_band_eV": null, "below_conduction_band_eV": null}], "formation_energy_with_fermi_level_at_valence_band_top_eV": {"+2": 0.1, "+1": 0.67, "0": null}, "formation_energy_with_fermi_level_in_mid_gap_eV": 0.69, "growth_for_these_energies": {"favours_the_defect": "most", "chemical_potentials_from_elements_at_0_K_eV": {"Sn": 0.0, "Cd": -0.18}, "in_equilibrium_with": ["the phases into which the crystal would decompose, in its place", "solid CdSnSb₂ from the Materials Project", "solid SnSb from the Materials Project"]}, "opposite_growth": {"chemical_potentials_from_elements_at_0_K_eV": {"Sn": 0.0, "Cd": -0.11}, "in_equilibrium_with": ["the phases into which the crystal would decompose, in its place", "solid CdSnSb₂ from the Materials Project", "solid CdSb from the Materials Project"], "adds_to_formation_energy_eV": 0.07}, "unpaired_electrons": {"+2": 0, "+1": 1}}, "structure": {"cell": {"a": 8.801, "b": 8.81, "c": 7.432, "beta": 125.24}, "sites": [["Cd", "4a", 0, 0.1485, 0], ["Sn", "4a", 0.0355, 0.3877, 0.5012], ["Sb", "4a", 0.1457, 0.121, 0.7504], ["P", "4a", 0.1446, 0.3806, 0.251]], "relaxed_in": "r²SCAN+rVV10", "starting_structure": "a calculated one from the Open Quantum Materials Database"}, "ground_state": {"method": "r²SCAN+rVV10", "program": "our DFT code", "energy_above_hull_meV_per_atom": 20, "magnetic_order": "none"}, "notes_on_the_results": {"notes": ["Charges from +2 to −4 were calculated, in a supercell of 48 atoms whose images lie 11.5 Å apart. There, at one mean-value k-point, away from Γ, VASP relaxed 29 defect structures with PBEsol, and then, with r²SCAN+rVV10, the best at each charge that the defect held. A relaxation stops, often at its first step in the second functional, once it is predicted to gain under 4 meV more in the first or 8 meV in the second, and that gain is counted. One that runs out of steps may have up to 50 meV left. The size correction (after Kumagai and Oba) uses a static permittivity of 13.7 to 14.7 by axis, from our DFT code's perturbation theory with r²SCAN. That functional gives this crystal a direct gap of only 0.31 eV, so the permittivity is a rough one, from a coarse k-mesh that avoids the points of high symmetry.", "Aligned by the mean electrostatic potential, HSE06's valence-band top lies 0.17 eV below r²SCAN+rVV10's, and its conduction-band bottom 0.14 eV above r²SCAN+rVV10's, whose gap is 0.29 eV with the supercell's settings. These values leave out spin–orbit coupling, which narrows the ground state's gap by 0.07 eV. Unless it is said below, a deep level stays put while those edges move, so its depth changes by that edge's shift.", "The level (+1/0) isn't given: a further electron may well be held like the one before it, but this method can't show how deeply. It isn't known whether the defect can turn negative.", "At a charge of +2, it has 2 P at 2.58 Å and 2 Sb at 2.83 Å, where Cd had 2 P at 2.56 Å and 2 Sb at 2.82 Å. At a charge of +1, with one unpaired electron and 64% of the atoms' spin on one Sn, two P and one Sb, it has 2 P at 2.66 Å and 2 Sb at 2.88 to 2.90 Å, where Cd had 2 P at 2.56 Å and 2 Sb at 2.82 Å.", "At a charge of 0 it or the atoms near it can rearrange, but the best such structure that was found misses being stable by 0.12 eV where it comes nearest: it has 2 P at 2.65 Å and 1 Sb at 2.90 Å, where Cd had 2 P at 2.56 Å and 2 Sb at 2.82 Å (of which 1 Sb is now 3.80 Å away), and lies 1.4 Å off the site.", "These energies put the crystal 20 meV per atom above its competing phases of other formulas, which is within the functional's error, so it is taken as level with them, which narrows the chemical potentials' range or fixes them.", "At a charge of −2 and −4 at least one starting structure didn't settle, or rearranged the whole cell, and is left out.", "These further numbers aren't settled. By r²SCAN+rVV10's own states, at +2, +1, 0, −1, −2, −3 and −4, (+1/0) lies 0.11 eV inside the conduction band.", "These numbers aren't settled, and are only for information. With the Fermi level at the valence-band top, the formation energy came out at 1.25 eV or less at a charge of 0. A bound isn't a run's energy, but that of the next charge with a weakly bound carrier added.", "With the Fermi level at the valence-band top, the formation energy is 2.73 eV at a charge of −1, 3.59 eV at −2, 5.05 eV at −3 and 6.35 eV at −4. By these runs those charges are never stable, and in a larger cell the defect may not keep them.", "The remaining notes are on the crystal's structure and ground state.", "In r²SCAN+rVV10, a gap as narrow as this crystal's is often half the real one, or less."]}, "run_times": {"this_property": ["Our DFT code, r²SCAN single point, 2 runs (8 atoms): 9 s (36 k-points) and 16 s (180 k-points) on 4 vCPUs (Intel Xeon 6975P-C).", "Our DFT code, r²SCAN single point with band energies, 5 runs (8 atoms): from 8 s (100 k-points, bands at 1 k-point) to 52 s (100 k-points, bands at 177 k-points) on 4 vCPUs, summing to 1.8 min.", "Our DFT code, HSE06 single point with band energies (8 atoms, 75 k-points, bands at 4 k-points): 2.3 min on 16 vCPUs (AMD EPYC).", "Our DFT code, r²SCAN DFPT permittivity and Born charges with their ground state (8 atoms, 32 k-points): 2.9 min on 4 vCPUs (AMD EPYC 9R45).", "Our DFT code, r²SCAN DFPT Γ-point phonons with their ground state (8 atoms, 32 k-points): 21 min on 4 vCPUs (AMD EPYC 9R45).", "pydefect, finite-size charge corrections, 30 runs: 2 to 3 s each on 4 vCPUs, summing to 77 s.", "Its runs, timed or not, include those on the perfect crystal, and any on an element, but not those behind its hull of competing phases."]}}